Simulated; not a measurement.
{"formula": "Cu2HfSn", "space_group": "P6_3/mmc", "property": "optical response and colour of a metal", "method": {"name": "r²SCAN", "program": "dft", "known_error": "In our tests on 21 metals, its reflectance near 633 nm missed the measured one by 4 percentage points in the median, but by 19 to 28 in copper, TiN and AuAl₂, and in an earlier test by 38 in VN."}, "notes": ["The spectrum is that of independent particles, without local fields or spin–orbit coupling. The free electrons' damping isn't calculated, but taken as 0.1 eV. The transitions between bands are smeared by 0.1 eV, and their lifetimes, which would smooth peaks and dips, are left out.", "A reflectance is a flat surface's at normal incidence, and the colour is that of its mirror reflection in daylight. They and ε are means over polarisations. The film is free-standing and has that mean ε, and the sunlight is AM1.5G. The sphere is far smaller than the wavelength, and a value for a range is a mean over photon energy.", "r²SCAN puts the filled d bands of Cu too high, so any transitions from them begin too low, in a true metal by some tenths of an eV.", "The lowest plasmon is taken as the first energy at which ε₁ rises through zero with an ε₂ under 2, or under 5 if that zero is sharp. The strongest peak of energy loss can lie far higher. Over 8 eV ε₁ often grazes zero, so the plasmon can be many eV wide, and another zero could have counted. Its energy hasn't been tested against measurement."], "structure": {"cell": {"a": 4.273, "c": 8.384}, "sites": [["Cu", "4f", "1/3", "2/3", 0.6032], ["Hf", "2c", "1/3", "2/3", 0.25], ["Sn", "2a", 0, 0, 0]], "relaxed_in": "r²SCAN", "starting_structure": "a calculated one from the Alexandria database"}, "values": {"unscreened_plasma_energy_of_free_electrons_eV": 2.98, "polarisation_of_plasmon_and_onset": "none, as they are those of the mean ε", "lowest_plasmon_eV": 14.01, "interband_onset_eV": null, "reflectance_percent": {"450 nm": 58, "550 nm": 54, "633 nm": 52, "650 nm": 52}, "permittivity_at_633_nm": {"ε1": 14, "ε2": 24}, "interband_ε2": {"0.5 eV": 27, "0.75 eV": 22, "1 eV": 21, "1.25 eV": 19, "1.5 eV": 22, "2 eV": 25, "3 eV": 19, "5 eV": 11}, "colour_CIELAB": {"L*": 78, "a*": 0, "b*": -3, "C*": 3}, "sunlight_absorbed_by_an_opaque_piece_percent": 48, "daylight_through_a_10_nm_film_percent": 16, "width_of_hyperbolic_range_eV": 0.0, "absorption_of_a_small_sphere_in_water_um2_per_um3": {"400 to 700 nm": 9.6, "700 to 1350 nm": 3.7}, "mean_interband_ε2_from_800_to_2500_nm": 21}, "ground_state": {"method": "r²SCAN", "program": "dft", "energy_above_hull_meV_per_atom": 0, "magnetic_order": "none"}, "notes_on_the_results": {"notes": ["The free electrons' plasma energy is 2.98 eV (3.0 across c and 2.9 along c). The mean ε₁ first rises through zero at 0.56 eV, but with an ε₂ of 30 that is too damped to count as a plasmon. The lowest zero that is sharp, or has little loss, is the plasmon at 14.01 eV.", "Up to 8 eV, the mean ε₂ of the transitions between bands has a local peak of 27 at 2.6 eV. It is already over 1 at 0.3 eV, the lowest energy that is looked at, so no onset is given. A clear window, in which it stays under 1 just above the plasmon, is looked for only where the plasmon lies under 5 eV.", "Between 0.5 and 5 eV, a small sphere of it in water absorbs with its most prominent peak at 4.38 eV, where its cross-section for each volume is 43 μm² per μm³ and ε is −1.9 + 6.3i for the polarisation that absorbs most. By 5 eV that cross-section has risen further, to 54. The sphere's plasmon needs ε₁ near −3.5 and a small ε₂.", "From 3.61 eV to 4.36 eV, ε₁ is negative for one polarisation and positive for another, and that is the widest of several such stretches. But to count as hyperbolic it has to be larger in size than ε₂ in both, and no such range is 0.05 eV wide. Within that stretch it comes nearest at 3.76 eV, where ε is 2.2 + 13i across c and −5.0 + 11i along c."]}, "run_times": {"this_property": ["r²SCAN single point with independent-particle optics (8 atoms, 600 k-points, 129 bands, k·p interpolation between the k-points): 50 s on 4 vCPUs (AMD EPYC)."]}}